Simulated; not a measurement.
{"formula": "SnNb3S6", "space_group": "P6_322", "property": "core-level shift in X-ray photoemission", "of": {"line": "Nb 3d", "reference": "niobium, in space group 229"}, "method": {"name": "r²SCAN without spin–orbit coupling, with a core electron lifted to the Fermi level on one atom in a supercell of 60 atoms, and the valence electrons relaxed (ΔSCF). Our own script subtracts the reference crystal's result", "program": "VASP 6.6.1", "known_error": "In our tests on 43 lines of metals it missed the measured shifts by 0.3 eV on average, and Pd's and Pt's in intermetallics were about 0.6 too high."}, "notes": ["The sites of Nb are numbered as the structure lists them, and a value without a site is the mean over its atoms.", "A positive shift is a higher binding energy than the reference's. The initial-state part is from the level's depth in the ground state, and the screening part is positive where the hole is screened less well than in the reference. Satellites, vibrations and surfaces are left out.", "The level's depth is from the crystal's own cell, and the screening part from two runs of the supercell with the same settings, with the hole and without. There the hole's atom is a species of its own, and the others may have softer PAW files.", "The reference was calculated at its measured structure."], "structure": {"cell": {"a": 5.827, "c": 14.481}, "sites": [["Sn", "2c", "1/3", "2/3", 0.25], ["Nb", "2a", 0, 0, 0], ["Nb", "4f", "1/3", "2/3", 0.5012], ["S", "12i", -0.0003, 0.3325, 0.6072]], "relaxed_in": "r²SCAN", "starting_structure": "a calculated one from the Materials Project"}, "values": {"binding_energy_from_the_fermi_level_eV": 203.41, "binding_energy_shift_eV": 1.11, "initial_state_part_eV": 1.12, "screening_part_eV": -0.02, "binding_energy_from_the_fermi_level_by_site_eV": {"Nb1": 203.42, "Nb2": 203.4}, "binding_energy_shift_by_site_eV": {"Nb1": 1.12, "Nb2": 1.1}, "initial_state_part_by_site_eV": {"Nb1": 1.14, "Nb2": 1.12}, "screening_part_by_site_eV": {"Nb1": -0.02, "Nb2": -0.02}, "counted_from": "the Fermi level", "reference_counted_from": "the Fermi level"}, "ground_state": {"method": "r²SCAN", "program": "our DFT code", "energy_above_hull_meV_per_atom": 0, "magnetic_order": "none"}, "run_times": {"this_property": ["VASP, r²SCAN ground state with its core levels, 2 runs: 19 s (1 atom, 23×23×23 k-mesh) and 5.4 min (20 atoms, 324 k-points) on 16 vCPUs (AMD EPYC).", "VASP, r²SCAN ΔSCF core-level binding energy from a ground state and a core-hole run, 3 runs: from 7.2 min (27 atoms, 4×4×4 k-mesh) to 16 min (60 atoms, 3×3×3 k-mesh) on 16 vCPUs (AMD EPYC), summing to 38 min.", "Together these used 12 vCPU-hours.", "Its runs, timed or not, include those on its reference."]}}